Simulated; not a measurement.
{"material": "Ge/Al₀.₅Ga₀.₅As₀.₅₆₂₅P₀.₄₃₇₅ on Ge(110)", "family": "junctions between semiconductors of different families", "design": {"substrate": "Ge", "face": "110", "first": "Ge", "second": "Al0.5Ga0.5As0.5625P0.4375"}, "junction": "Ge/Al₀.₅Ga₀.₅As₀.₅₆₂₅P₀.₄₃₇₅ on Ge(110)", "substrate": "Ge", "face": "110", "method": "VASP. Each layer is strained to the substrate's lattice and relaxed in r²SCAN+rVV10. Its band edges are HSE06's, plus the shift that spin–orbit coupling gives the valence edge in r²SCAN. A superlattice of the two, relaxed in r²SCAN, lines them up. An alloy's conduction edge is the centre of its lowest unfolded valley. Its valence edge comes from the centre of its cell's three top levels, split again by the standard three-band formula, with its parents' calculated splitting under this strain and the cell's own strength of spin–orbit coupling.", "check_against_measurements": {"summary": "Against 14 measured junctions between families, the barrier for holes missed by 0.38 eV on average and by up to 0.75. Ten have germanium or its tin alloy as one side, six of them from one laboratory, and all ten steps came out too large in size. Only two join a III–V to a II–VI, and both came out about 0.2 eV too small. The other two, with silicon and copper chloride, came out 0.6 eV too small, and silicon-rich layers were left out of these rules after that was seen. Ten were measured on (001), where the offset depends on the interface's make-up, and all were calculated on (110). Barriers for electrons missed by 0.34 on average, their changes were no better than predicting none, and the gaps weren't scored.", "properties": {"barrier for holes": {"bar": "missed, with values 0.38 eV off on average against a bar of 0.34, though its error in a change is 0.17 where predicting no change has 0.49", "least_change_taken_as_resolved": "0.65 eV"}}, "failed": {"barrier for electrons": "an error in a change of 0.34 eV, against a bar of 0.17 and 0.33 for predicting no change"}}, "limits": "The atoms are at rest and the interfaces abrupt. Each layer is taken as coherent and uniform, whether or not it could be grown so. This method's gaps are mostly too small, by up to about 0.3 eV in cubic III–V compounds, 0.5 in cubic II–VI ones and 0.9 in ZnO, so it can close a narrow gap that is really open. Real interfaces between families mix and dope each other, which is left out. Against the centre of the top levels in cells of 256 atoms, in r²SCAN without spin–orbit coupling, an alloy's valence edge was mostly within 0.04 eV, but up to 0.12 too low in alloys of very unlike anions, whose highest, partly localised level lay up to 0.18 above it. The small cell also mixes the valleys, so the conduction edge can lie 0.3 eV above the cell's lowest level, and is then uncertain by about 0.1.", "definition": "A barrier is the step in energy that a carrier meets in passing from the first layer into the second, as the mean of the superlattice's two interfaces. For electrons it is the second layer's conduction edge less the first's, and for holes the first layer's valence edge less the second's.", "barriers_eV": {"HSE06": {"electrons": 0.184, "holes": 1.015}, "HSE06 with spin–orbit coupling": {"electrons": 0.184, "holes": 1.072}}, "alignment_as_calculated": "of type I, with both carriers in the first layer, though its smaller barrier is near enough to zero for the method's error to change the type", "first_layer": {"material": "Ge", "cell": "four atoms", "unstrained_a_by_Vegards_law_A": 5.65, "mean_strain_in_plane_percent": 0.0, "strain_along_growth_axis_percent": -0.0, "mean_tensile_stress_in_plane_GPa": -0.1, "mean_bond_lengths_A": {"Ge–Ge": 2.447}, "band_gap_eV": {"HSE06": 0.812, "HSE06 with spin–orbit coupling": 0.716}, "HSE06_valleys_above_conduction_edge_eV": {"L": [-0.0, -0.0, 0.0, 0.0], "Γ": [0.09], "Δ": [0.24, 0.24, 0.24], "X": [0.44, 0.44, 0.44]}, "r2SCAN_splitting_of_top_two_valence_bands_eV": 0.0, "structure_before_relaxing": {"cell_A": [[3.995, 0.0, 0.0], [0.0, 5.65, 0.0], [0.0, 0.0, 3.995]], "symbols": ["Ge", "Ge", "Ge", "Ge"], "positions_A": [[0.0, 0.0, 0.999], [0.0, 1.412, 2.996], [1.998, 2.825, 2.996], [1.998, 4.238, 0.999]]}, "structure_after_relaxing": {"cell_A": [[3.995, 0.0, 0.0], [0.0, 5.65, 0.0], [0.0, 0.0, 3.995]], "symbols": ["Ge", "Ge", "Ge", "Ge"], "positions_A": [[0.0, 0.0, 0.999], [0.0, 1.412, 2.996], [1.998, 2.825, 2.996], [1.998, 4.238, 0.999]]}}, "second_layer": {"material": "Al0.5Ga0.5As0.5625P0.4375", "cell": "one special quasirandom structure of 32 atoms", "unstrained_a_by_Vegards_law_A": 5.567, "mean_strain_in_plane_percent": 1.49, "strain_along_growth_axis_percent": -0.81, "mean_tensile_stress_in_plane_GPa": 2.6, "mean_bond_lengths_A": {"Al–As": 2.459, "Al–P": 2.39, "Ga–As": 2.457, "Ga–P": 2.392}, "band_gap_eV": {"HSE06": 2.011, "HSE06 with spin–orbit coupling": 1.972}, "HSE06_valleys_above_conduction_edge_eV": {"X": [0.0, 0.0, 0.01], "Δ": [0.07, 0.07, 0.1], "L": [0.24, 0.22, 0.46, 0.43], "Γ": [0.32]}, "splitting_of_top_two_valence_bands_from_its_parents_under_this_strain_eV": 0.131, "small_cells_own_highest_level_above_the_valence_edge_eV": 0.031, "structure_before_relaxing": {"cell_A": [[7.99, 0.0, 0.0], [0.0, 11.3, 0.0], [0.0, 0.0, 7.803]], "symbols": ["Al", "As", "Al", "P", "Ga", "As", "Al", "As", "Ga", "As", "Ga", "As", "Ga", "As", "Al", "As", "Al", "P", "Ga", "P", "Al", "As", "Al", "P", "Al", "P", "Ga", "P", "Ga", "P", "Ga", "As"], "positions_A": [[0.0, 0.0, 0.975], [0.0, 1.412, 2.926], [1.998, 2.825, 2.926], [1.998, 4.238, 0.975], [0.0, 0.0, 4.877], [0.0, 1.412, 6.828], [1.998, 2.825, 6.828], [1.998, 4.238, 4.877], [0.0, 5.65, 0.975], [0.0, 7.062, 2.926], [1.998, 8.475, 2.926], [1.998, 9.888, 0.975], [0.0, 5.65, 4.877], [0.0, 7.062, 6.828], [1.998, 8.475, 6.828], [1.998, 9.888, 4.877], [3.995, 0.0, 0.975], [3.995, 1.412, 2.926], [5.993, 2.825, 2.926], [5.993, 4.238, 0.975], [3.995, 0.0, 4.877], [3.995, 1.412, 6.828], [5.993, 2.825, 6.828], [5.993, 4.238, 4.877], [3.995, 5.65, 0.975], [3.995, 7.062, 2.926], [5.993, 8.475, 2.926], [5.993, 9.888, 0.975], [3.995, 5.65, 4.877], [3.995, 7.062, 6.828], [5.993, 8.475, 6.828], [5.993, 9.888, 4.877]]}, "structure_after_relaxing": {"cell_A": [[7.99, 0.0, 0.0], [0.0, 11.3, 0.0], [0.0, 0.0, 7.809]], "symbols": ["Al", "As", "Al", "P", "Ga", "As", "Al", "As", "Ga", "As", "Ga", "As", "Ga", "As", "Al", "As", "Al", "P", "Ga", "P", "Al", "As", "Al", "P", "Al", "P", "Ga", "P", "Ga", "P", "Ga", "As"], "positions_A": [[-0.056, -0.063, 0.979], [-0.014, 1.444, 2.909], [2.045, 2.824, 2.879], [2.02, 4.262, 0.984], [-0.002, -0.009, 4.877], [-0.016, 1.443, 6.853], [2.004, 2.856, 6.883], [2.017, 4.258, 4.873], [-0.004, 5.565, 0.984], [-0.013, 7.05, 2.915], [2.046, 8.409, 2.929], [2.018, 9.885, 0.98], [-0.055, 5.608, 4.873], [-0.013, 7.049, 6.846], [2.053, 8.414, 6.835], [2.024, 9.885, 4.878], [4.046, 0.0, 1.019], [4.009, 1.449, 2.91], [5.948, 2.867, 2.928], [5.974, 4.258, 0.984], [3.998, 0.055, 4.834], [4.01, 1.446, 6.848], [5.985, 2.899, 6.834], [5.969, 4.258, 4.873], [4.002, 5.642, 0.978], [4.011, 7.045, 2.914], [5.947, 8.45, 2.883], [5.967, 9.876, 0.983], [4.045, 5.688, 4.877], [4.011, 7.043, 6.847], [5.941, 8.458, 6.878], [5.969, 9.884, 4.874]]}}, "superlattice_before_relaxing": {"cell_A": [[7.99, 0.0, 0.0], [0.0, 11.3, 0.0], [0.0, 0.0, 31.598]], "symbols": ["Ge", "Ge", "Ge", "Ge", "Ge", "Ge", "Ge", "Ge", "Ge", "Ge", "Ge", "Ge", "Ge", "Ge", "Ge", "Ge", "Ge", "Ge", "Ge", "Ge", "Ge", "Ge", "Ge", "Ge", "Ge", "Ge", "Ge", "Ge", "Ge", "Ge", "Ge", "Ge", "Ge", "Ge", "Ge", "Ge", "Ge", "Ge", "Ge", "Ge", "Ge", "Ge", "Ge", "Ge", "Ge", "Ge", "Ge", "Ge", "Ge", "Ge", "Ge", "Ge", "Ge", "Ge", "Ge", "Ge", "Ge", "Ge", "Ge", "Ge", "Ge", "Ge", "Ge", "Ge", "Al", "As", "Al", "P", "Ga", "As", "Al", "As", "Ga", "As", "Ga", "As", "Ga", "As", "Al", "As", "Al", "P", "Ga", "P", "Al", "As", "Al", "P", "Al", "P", "Ga", "P", "Ga", "P", "Ga", "As", "Al", "As", "Al", "P", "Ga", "As", "Al", "As", "Ga", "As", "Ga", "As", "Ga", "As", "Al", "As", "Al", "P", "Ga", "P", "Al", "As", "Al", "P", "Al", "P", "Ga", "P", "Ga", "P", "Ga", "As"], "positions_A": [[7.99, 0.0, 0.999], [7.99, 1.412, 2.996], [1.998, 2.825, 2.996], [1.998, 4.238, 0.999], [7.99, 0.0, 4.994], [7.99, 1.412, 6.992], [1.998, 2.825, 6.992], [1.998, 4.238, 4.994], [7.99, 0.0, 8.989], [7.99, 1.412, 10.987], [1.998, 2.825, 10.987], [1.998, 4.238, 8.989], [7.99, 0.0, 12.984], [7.99, 1.412, 14.982], [1.998, 2.825, 14.982], [1.998, 4.238, 12.984], [7.99, 5.65, 0.999], [7.99, 7.062, 2.996], [1.998, 8.475, 2.996], [1.998, 9.888, 0.999], [7.99, 5.65, 4.994], [7.99, 7.062, 6.992], [1.998, 8.475, 6.992], [1.998, 9.888, 4.994], [7.99, 5.65, 8.989], [7.99, 7.062, 10.987], [1.998, 8.475, 10.987], [1.998, 9.888, 8.989], [7.99, 5.65, 12.984], [7.99, 7.062, 14.982], [1.998, 8.475, 14.982], [1.998, 9.888, 12.984], [3.995, 0.0, 0.999], [3.995, 1.412, 2.996], [5.993, 2.825, 2.996], [5.993, 4.238, 0.999], [3.995, 0.0, 4.994], [3.995, 1.412, 6.992], [5.993, 2.825, 6.992], [5.993, 4.238, 4.994], [3.995, 0.0, 8.989], [3.995, 1.412, 10.987], [5.993, 2.825, 10.987], [5.993, 4.238, 8.989], [3.995, 0.0, 12.984], [3.995, 1.412, 14.982], [5.993, 2.825, 14.982], [5.993, 4.238, 12.984], [3.995, 5.65, 0.999], [3.995, 7.062, 2.996], [5.993, 8.475, 2.996], [5.993, 9.888, 0.999], [3.995, 5.65, 4.994], [3.995, 7.062, 6.992], [5.993, 8.475, 6.992], [5.993, 9.888, 4.994], [3.995, 5.65, 8.989], [3.995, 7.062, 10.987], [5.993, 8.475, 10.987], [5.993, 9.888, 8.989], [3.995, 5.65, 12.984], [3.995, 7.062, 14.982], [5.993, 8.475, 14.982], [5.993, 9.888, 12.984], [7.935, 11.237, 16.96], [7.977, 1.444, 18.889], [2.045, 2.824, 18.859], [2.02, 4.262, 16.965], [7.988, 11.291, 20.857], [7.975, 1.443, 22.833], [2.004, 2.856, 22.863], [2.017, 4.258, 20.854], [7.986, 5.565, 16.965], [7.977, 7.05, 18.895], [2.046, 8.409, 18.909], [2.018, 9.885, 16.961], [7.936, 5.608, 20.854], [7.977, 7.049, 22.827], [2.053, 8.414, 22.815], [2.024, 9.885, 20.859], [4.046, 0.0, 16.999], [4.009, 1.449, 18.89], [5.948, 2.867, 18.908], [5.974, 4.258, 16.964], [3.998, 0.055, 20.815], [4.01, 1.446, 22.828], [5.985, 2.899, 22.815], [5.969, 4.258, 20.854], [4.002, 5.642, 16.959], [4.011, 7.045, 18.895], [5.947, 8.45, 18.864], [5.967, 9.876, 16.964], [4.045, 5.688, 20.858], [4.011, 7.043, 22.827], [5.941, 8.458, 22.859], [5.969, 9.884, 20.855], [7.935, 11.237, 24.768], [7.977, 1.444, 26.698], [2.045, 2.824, 26.668], [2.02, 4.262, 24.774], [7.988, 11.291, 28.666], [7.975, 1.443, 30.642], [2.004, 2.856, 30.672], [2.017, 4.258, 28.662], [7.986, 5.565, 24.773], [7.977, 7.05, 26.704], [2.046, 8.409, 26.718], [2.018, 9.885, 24.769], [7.936, 5.608, 28.663], [7.977, 7.049, 30.636], [2.053, 8.414, 30.624], [2.024, 9.885, 28.667], [4.046, 0.0, 24.808], [4.009, 1.449, 26.699], [5.948, 2.867, 26.717], [5.974, 4.258, 24.773], [3.998, 0.055, 28.624], [4.01, 1.446, 30.637], [5.985, 2.899, 30.624], [5.969, 4.258, 28.663], [4.002, 5.642, 24.768], [4.011, 7.045, 26.703], [5.947, 8.45, 26.673], [5.967, 9.876, 24.773], [4.045, 5.688, 28.667], [4.011, 7.043, 30.636], [5.941, 8.458, 30.668], [5.969, 9.884, 28.664]]}, "superlattice_after_relaxing": {"cell_A": [[7.99, 0.0, 0.0], [0.0, 11.3, 0.0], [0.0, 0.0, 31.598]], "symbols": ["Ge", "Ge", "Ge", "Ge", "Ge", "Ge", "Ge", "Ge", "Ge", "Ge", "Ge", "Ge", "Ge", "Ge", "Ge", "Ge", "Ge", "Ge", "Ge", "Ge", "Ge", "Ge", "Ge", "Ge", "Ge", "Ge", "Ge", "Ge", "Ge", "Ge", "Ge", "Ge", "Ge", "Ge", "Ge", "Ge", "Ge", "Ge", "Ge", "Ge", "Ge", "Ge", "Ge", "Ge", "Ge", "Ge", "Ge", "Ge", "Ge", "Ge", "Ge", "Ge", "Ge", "Ge", "Ge", "Ge", "Ge", "Ge", "Ge", "Ge", "Ge", "Ge", "Ge", "Ge", "Al", "As", "Al", "P", "Ga", "As", "Al", "As", "Ga", "As", "Ga", "As", "Ga", "As", "Al", "As", "Al", "P", "Ga", "P", "Al", "As", "Al", "P", "Al", "P", "Ga", "P", "Ga", "P", "Ga", "As", "Al", "As", "Al", "P", "Ga", "As", "Al", "As", "Ga", "As", "Ga", "As", "Ga", "As", "Al", "As", "Al", "P", "Ga", "P", "Al", "As", "Al", "P", "Al", "P", "Ga", "P", "Ga", "P", "Ga", "As"], "positions_A": [[7.992, 0.015, 1.042], [7.99, 1.513, 2.989], [2.0, 2.933, 3.01], [1.999, 4.281, 0.973], [7.99, 0.098, 4.994], [7.99, 1.507, 6.995], [1.998, 2.918, 7.017], [1.997, 4.324, 5.016], [7.99, 0.091, 8.991], [7.991, 1.502, 10.987], [1.999, 2.916, 11.02], [1.999, 4.328, 9.017], [7.991, 0.115, 12.993], [7.982, 1.443, 15.044], [2.001, 2.861, 14.99], [1.997, 4.337, 13.022], [7.988, 5.683, 1.067], [7.993, 7.168, 3.01], [1.997, 8.586, 3.023], [2.004, 9.897, 0.967], [7.991, 5.739, 4.998], [7.99, 7.151, 6.997], [1.998, 8.565, 7.01], [1.998, 9.984, 5.02], [7.99, 5.74, 8.994], [7.992, 7.156, 10.984], [1.998, 8.571, 11.005], [1.999, 9.979, 9.006], [7.988, 5.754, 12.978], [7.986, 7.077, 15.024], [2.005, 8.482, 14.943], [1.994, 9.988, 13.005], [3.992, 0.025, 1.055], [3.995, 1.515, 3.001], [5.989, 2.93, 2.997], [5.992, 4.28, 0.958], [3.995, 0.095, 5.0], [3.996, 1.506, 6.999], [5.992, 2.92, 7.011], [5.993, 4.325, 5.006], [3.996, 0.092, 8.996], [3.995, 1.499, 10.995], [5.992, 2.913, 11.018], [5.992, 4.327, 9.015], [3.996, 0.105, 13.001], [4.004, 1.446, 15.043], [5.99, 2.877, 14.99], [5.993, 4.34, 13.016], [3.997, 5.705, 1.003], [3.991, 7.168, 2.981], [5.992, 8.574, 3.027], [5.985, 9.91, 0.988], [3.994, 5.738, 4.979], [3.995, 7.15, 6.985], [5.993, 8.565, 7.015], [5.993, 9.983, 5.021], [3.996, 5.743, 8.991], [3.994, 7.155, 10.99], [5.993, 8.568, 11.019], [5.992, 9.977, 9.015], [3.998, 5.754, 12.992], [4.001, 7.072, 15.047], [5.985, 8.511, 14.986], [5.997, 9.991, 13.021], [7.931, 11.192, 16.96], [7.976, 1.362, 18.909], [2.041, 2.73, 18.849], [2.006, 4.179, 16.962], [7.988, 11.204, 20.862], [7.975, 1.361, 22.832], [2.003, 2.773, 22.84], [2.017, 4.179, 20.833], [7.99, 5.521, 16.911], [7.977, 6.956, 18.889], [2.045, 8.308, 18.899], [2.012, 9.839, 16.985], [7.936, 5.528, 20.85], [7.979, 6.969, 22.823], [2.053, 8.334, 22.801], [2.025, 9.801, 20.841], [4.05, -0.049, 16.996], [4.01, 1.369, 18.906], [5.951, 2.78, 18.907], [5.985, 4.185, 16.976], [3.998, -0.03, 20.817], [4.009, 1.365, 22.824], [5.986, 2.814, 22.799], [5.97, 4.179, 20.848], [3.996, 5.55, 16.994], [4.013, 6.952, 18.922], [5.949, 8.356, 18.852], [5.974, 9.82, 16.971], [4.046, 5.605, 20.875], [4.01, 6.965, 22.834], [5.941, 8.376, 22.841], [5.968, 9.802, 20.837], [7.935, 11.156, 24.762], [7.977, 1.362, 26.692], [2.045, 2.739, 26.631], [2.019, 4.179, 24.744], [7.986, 11.179, 28.645], [7.983, 1.372, 30.591], [2.0, 2.79, 30.618], [2.022, 4.175, 28.609], [7.986, 5.482, 24.766], [7.976, 6.965, 26.701], [2.047, 8.32, 26.692], [2.017, 9.805, 24.751], [7.937, 5.51, 28.657], [7.976, 7.009, 30.604], [2.053, 8.375, 30.624], [2.027, 9.794, 28.634], [4.045, -0.084, 24.796], [4.008, 1.367, 26.685], [5.946, 2.782, 26.679], [5.973, 4.177, 24.745], [3.998, -0.047, 28.596], [4.001, 1.376, 30.593], [5.988, 2.824, 30.569], [5.966, 4.169, 28.612], [4.001, 5.556, 24.759], [4.012, 6.96, 26.689], [5.945, 8.366, 26.641], [5.967, 9.797, 24.748], [4.046, 5.601, 28.653], [4.011, 6.997, 30.599], [5.938, 8.415, 30.657], [5.964, 9.792, 28.621]]}, "run_times": ["r²SCAN+rVV10 relaxation of a strained layer in VASP, 2 runs (4 to 32 atoms): 65 to 885 s each on 16 vCPUs (AMD EPYC, Intel Xeon).", "r²SCAN and HSE06 levels of a strained layer in VASP, 2 runs (4 to 32 atoms): 246 to 1,074 s each on 16 vCPUs (AMD EPYC, Intel Xeon).", "r²SCAN levels of a strained layer, without and with spin–orbit coupling, in VASP, 2 runs (4 to 32 atoms): 62 to 257 s each on 16 vCPUs (AMD EPYC, Intel Xeon).", "r²SCAN relaxation of the superlattice in VASP (128 atoms): 1,916 s on 60 vCPUs (Intel Xeon)."]}